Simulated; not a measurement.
{"property": "core-level binding energies and their shifts (XPS)", "surface": "Mo(110), with half a layer of O in threefold hollows (2×1)", "species": "HF (hydrogen fluoride), after a reaction on the surface. It is split into F (bonded to the surface's Mo) and H (bonded to the surface's Mo). Within the adsorbate 1 F–H bond opened. Within the slab 2 Mo–O bonds opened and 2 Mo–O bonds formed.", "structure_from": "r²SCAN+rVV10 in our DFT code relaxed it, after a search with a learned potential. That search was for the whole adsorbate and met this product on the way, so other products may lie lower, and the barrier to it wasn't calculated. In that functional it lies at -1.61 eV from the clean slab and the free adsorbate.", "series": ["Core levels of the products of the adsorption of the hydrides of C, N, O and F on Mo(110), with half a layer of O in threefold hollows (2×1), changing the element", "Core levels of the products of the adsorption of the hydrogen halides on Mo(110), with half a layer of O in threefold hollows (2×1), changing the halogen", "Core levels of the products of the adsorption of fluorinating gases on Mo(110), with half a layer of O in threefold hollows (2×1), changing the gas", "Core levels of the products of the adsorption of HF on metals with adsorbed O, changing the metal, with its usual cover of O", "Core levels of the products of the adsorption of HF on the metals, nitrides and oxides that meet in selective deposition, changing the surface"], "slab": "The slab was cut from the bulk crystal, with 4 atomic layers. The lowest 2 are held at the bulk's places. Here its cell has 64 Mo, 8 O, F and H in all, on 1.12 nm², which makes 0.89 of the added species per nm². The pattern of O is borrowed from W(110).", "definition": "A binding energy is the energy that takes one electron out of that atom's core shell, with the other electrons relaxed and the nuclei held, as in the main line of an X-ray photoelectron spectrum (XPS). It counts from the Fermi level. For a shift from a gas, the clean face's work function is added. A shift is this line less the other, so that a positive one is a higher binding energy. Its initial-state part is the change in the depth of the shell's Kohn–Sham level without a hole, and its final-state part is the rest, which is negative where the hole is better screened. Satellites, multiplets and vibrations are left out.", "method": "Plane-wave PAW DFT in VASP 6.6.1, in r²SCAN, RPBE and PBEsol, all on that one structure, with a cutoff of 450 eV, real-space projectors, Gaussian smearing of 0.15 eV, a Γ-centred 3×3 mesh, and the Coulomb kernel cut off across the vacuum. The PAW files are Mo_sv, O, F and H. Each energy is the difference of two self-consistent total energies, with and without the hole (ΔSCF). The hole is spherical and has no spin, and the rest of the core is frozen. The runs have no spin. The electron goes to the Fermi level. Our own classical correction, for a charge and its mirror image with the calculated dipole, takes out the repulsion of the hole's periodic images. Charges are Bader's, from critic2, and count the hole's own. They're only a rough guide to a shift, since a hole makes its atom's basin swell, and the border between two atoms of one element moves easily. So a species' gain of Bader electrons overstates what the hole draws from the slab, most of all where its atom is bonded to the surface. A bond here is a distance within about 0.4 Å of the sum of two covalent radii.", "scale": "The calculation gives only differences, so each functional is made to match one measured line of each element, which no shift depends on: F 1s at 694.31 eV in HF gas (as given by Beach, 1985); Mo 3d5/2 at 227.9 eV from the Fermi level in molybdenum (as given by the X-Ray Data Booklet).", "known_errors": "Our lab check was on faces of metals, clean and with atoms or small molecules. r²SCAN missed 19 measured shifts of the substrate's own top atoms by 0.07 eV on average, or 20% of their mean size (RPBE by 0.06 eV and PBEsol by 0.06 eV), and by 0.1 at most, and had the right sign in 15 of the 15 of 0.2 eV or more. It missed 34 binding energies by 0.20 eV on average, or 0.05% (RPBE by 0.26 eV and PBEsol by 0.27 eV), and by 0.7 at most. In a change of those from one species or surface to another it missed by 0.29 eV, or 23% of the changes' mean size. That met our own marks. It had no case like this one, with such a species on this sort of substrate, so these values' errors may be larger. On the molecules by which we chose the PAW files, r²SCAN's shifts differed on average from those of all-electron PySCF, whose whole core relaxes, by 0.03 eV for F (3%; 8 molecules; 0.01 eV in the final-state part alone) and 0.17 eV for Mo (3%; 4 molecules; 0.04 eV in the final-state part alone). In tests on Al, Cu or Ru, a line moved by 0.02 eV on average and 0.07 at most with the holes twice as far apart, at the same coverage (6 holes, in PBEsol); by 0.01 eV on average and 0.02 at most with a finer k-mesh (6 holes, in PBEsol); by 0.04 eV on average and 0.14 at most with a cutoff of 600 eV and exact projectors (6 holes, in r²SCAN). At the top of a tall species the holes' distance moved one by 0.11 eV. No thicker slab of a metal was tested. No shift of a surface species from a free molecule was checked against measurements, and such a one also has the error of the face's vacuum level. The lines are for this coverage, and include the field of the species in the other cells. In three PBEsol tests outside metals, a quarter of the coverage moved a line by 0.14 to 0.37 eV, or 14 to 27% of the species' change to the vacuum level. A line also depends on its structure: bonds 0.02 Å shorter moved one molecule's Hf 4f by 0.22 eV.", "substrate": {"about": "Its own lines are of a hole in a supercell of 64 atoms of the bulk crystal, at the slab's calculated lattice. The scales' crystals have lattices of their own, so even a pure metal's line can differ a little from the one that sets its scale.", "binding_energy_eV": {"Mo 3d5/2": {"r²SCAN": 227.9, "RPBE": 227.9, "PBEsol": 227.9}}, "clean_face's_work_function_eV": {"r²SCAN": 5.09, "RPBE": 4.9, "PBEsol": 5.16}, "work_function_with_the_species_in_r²SCAN_eV": 5.26}, "lines": [{"line": "F 1s", "atom": "F1", "which_is": "F, bonded to 3 Mo of the surface", "atoms_like_it_with_itself": 1, "bond_lengths_ang": {"surface Mo": [2.12, 2.2, 2.29]}, "height_over_the_clean_face's_outermost_heavy_atom_ang": 0.3, "binding_energy_eV": {"r²SCAN": 684.73, "RPBE": 684.67, "PBEsol": 684.82}, "shifts": [{"from": "free HF's F bonded to H", "eV": {"r²SCAN": -4.49, "RPBE": -4.74, "PBEsol": -4.33}, "initial-state_part_in_r²SCAN_eV": 1.11, "final-state_part_in_r²SCAN_eV": -5.6}], "in_r²SCAN": {"bader_charge_without_and_with_the_hole_e": [-0.71, -0.06], "species'_gain_of_bader_electrons_with_the_hole": 0.35, "correction_for_the_hole's_images_already_included_eV": -0.01}}, {"line": "Mo 3d5/2", "atom": "Mo2", "which_is": "surface Mo bonded to O, H and 10 Mo, and to F of the species", "atoms_like_it_with_itself": 1, "bond_lengths_ang": {"O": [1.98], "H": [2.08], "Mo": "2.63 to 3.20", "species F": [2.29]}, "height_over_the_clean_face's_outermost_heavy_atom_ang": -1.2, "binding_energy_eV": {"r²SCAN": 228.1, "RPBE": 228.07, "PBEsol": 228.07}, "shifts": [{"from": "the substrate's own line", "eV": {"r²SCAN": 0.2, "RPBE": 0.17, "PBEsol": 0.17}, "initial-state_part_in_r²SCAN_eV": 0.37, "final-state_part_in_r²SCAN_eV": -0.17}], "in_r²SCAN": {"bader_charge_without_and_with_the_hole_e": [0.65, 0.21], "correction_for_the_hole's_images_already_included_eV": 0.0}}, {"line": "Mo 3d5/2", "atom": "Mo3", "which_is": "surface Mo bonded to H, O and 10 Mo", "atoms_like_it_with_itself": 1, "bond_lengths_ang": {"H": [1.86], "O": [2.05], "Mo": "2.65 to 3.20"}, "height_over_the_clean_face's_outermost_heavy_atom_ang": -1.1, "binding_energy_eV": {"r²SCAN": 228.12, "RPBE": 228.07, "PBEsol": 228.06}, "shifts": [{"from": "the substrate's own line", "eV": {"r²SCAN": 0.22, "RPBE": 0.18, "PBEsol": 0.16}, "initial-state_part_in_r²SCAN_eV": 0.29, "final-state_part_in_r²SCAN_eV": -0.07}], "in_r²SCAN": {"bader_charge_without_and_with_the_hole_e": [0.51, 0.06], "correction_for_the_hole's_images_already_included_eV": 0.0}}, {"line": "Mo 3d5/2", "atom": "Mo4", "which_is": "surface Mo bonded to O and 10 Mo, and to F of the species", "atoms_like_it_with_itself": 2, "bond_lengths_ang": {"O": [2.01], "Mo": "2.59 to 3.20", "species F": [2.2]}, "height_over_the_clean_face's_outermost_heavy_atom_ang": -1.2, "binding_energy_eV": {"r²SCAN": 228.16, "RPBE": 228.12, "PBEsol": 228.11}, "shifts": [{"from": "the substrate's own line", "eV": {"r²SCAN": 0.26, "RPBE": 0.22, "PBEsol": 0.22}, "initial-state_part_in_r²SCAN_eV": 0.35, "final-state_part_in_r²SCAN_eV": -0.09}], "in_r²SCAN": {"bader_charge_without_and_with_the_hole_e": [0.5, 0.06], "range_of_the_like_atoms'_initial-state_shifts_from_this_one_eV": [0.0, 0.1], "correction_for_the_hole's_images_already_included_eV": 0.0}}, {"line": "Mo 3d5/2", "atom": "Mo5", "which_is": "surface Mo bonded to 2 O, H and 10 Mo", "atoms_like_it_with_itself": 1, "bond_lengths_ang": {"O": [2.03, 2.05], "H": [2.04], "Mo": "2.67 to 3.16"}, "height_over_the_clean_face's_outermost_heavy_atom_ang": -1.1, "binding_energy_eV": {"r²SCAN": 228.33, "RPBE": 228.28, "PBEsol": 228.27}, "shifts": [{"from": "the substrate's own line", "eV": {"r²SCAN": 0.44, "RPBE": 0.38, "PBEsol": 0.37}, "initial-state_part_in_r²SCAN_eV": 0.53, "final-state_part_in_r²SCAN_eV": -0.09}], "in_r²SCAN": {"bader_charge_without_and_with_the_hole_e": [0.75, 0.28], "correction_for_the_hole's_images_already_included_eV": 0.0}}], "agreement_of_the_functionals": {"shifts_whose_sign_they_agree_on": 5, "shifts_whose_sign_they_disagree_on": 0, "their_mean_span": "0.12 eV, or 11% of the shifts' mean size"}, "clean_face's_top_atoms'_binding_energies_in_r²SCAN_eV": ["Mo bonded to 2 O and 10 Mo, 1.1 Å deep: 228.29", "Mo bonded to O and 10 Mo, 1.2 Å deep: 228.05", "Mo bonded to 14 Mo, 3.4 Å deep: 228.01"], "structure": {"about": "In Å, with z along the outward normal. The atoms with lines are numbered, and the rest of the species and the slab's nearest atoms follow.", "cell_ang": [[10.891, 0.0, 0.0], [-3.63, 10.268, 0.0], [0.0, 0.0, 19.0]], "atoms": ["F1 0.00 0.00 0.00", "Mo2 -1.56 -0.90 -1.42", "Mo3 -0.63 -3.38 -1.39", "Mo4 0.37 1.65 -1.40", "Mo5 -3.29 -3.49 -1.36", "H -1.85 -2.59 -0.24", "O -2.78 0.06 -0.18", "O -0.99 2.57 -0.24", "O -4.70 -2.55 -0.24", "O 0.84 -2.54 -0.23", "O -3.80 -5.13 -0.24", "Mo 1.30 -0.93 -1.39", "Mo 2.95 1.76 -1.42", "Mo -4.19 -0.89 -1.34", "Mo -0.56 0.39 -3.55", "Mo -2.39 -2.18 -3.62", "Mo 0.36 -2.18 -3.58", "Mo -0.54 4.18 -1.38", "Mo -4.19 -4.75 -3.59", "Mo -2.36 -6.04 -1.36", "Mo 1.25 2.96 -3.63", "Mo -1.47 -4.74 -3.62", "Mo 0.26 -6.00 -1.42", "Mo -2.52 1.73 -1.36", "Mo -6.10 -3.37 -1.46", "Mo 2.19 -3.50 -1.38", "Mo -3.28 0.39 -3.61", "Mo -5.20 -5.92 -1.43", "O 1.67 -5.13 -0.26"]}, "run_times": ["the ground state of a slab in VASP, in PBEsol and then RPBE and then r²SCAN (74 atoms): 1,611 s on 16 vCPUs (AMD EPYC).", "a core hole of a slab in VASP, in PBEsol and then RPBE and then r²SCAN, 5 runs (74 atoms): 1,700 to 3,295 s each on 16 vCPUs (AMD EPYC)."]}